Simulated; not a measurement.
{"formula": "Sc2V4O9", "space_group": "P2/c", "property": "lattice thermal conductivity", "of": {"temperature_K": 600}, "method": {"name": "the phonons' Boltzmann equation with three-phonon, four-phonon and isotope scattering but none by spins, and wave-like tunnelling between branches, on forces from r²SCAN+U", "program": "The DFT code, phono3py 4.13 and FourPhonon 1.3, with our own scripts for the force constants", "known_error": "Our test against measurement left out runs that failed such a check."}, "notes": ["The crystal is taken as perfectly ordered, and any mixing of its elements on one kind of site, as in a solid solution, would usually lower the conductivity, and greatly if their masses differ widely.", "The forces are those of the antiferromagnetic state that was calculated, at 0 K. Heat that the spins carry is left out, and so is their scattering of phonons. That scattering would lower the lattice's part, above all where the spins are disordered. In our test at 300 K, MnF₂, MnO and MnTe, and NiO and Fe₂O₃ with a U, came out at 0.7 to 1.4 times their measured conductivities, but Cr₂O₃ at 3.4 times.", "This cell is nearly made up of copies of a smaller one, whose branches it folds together, so tunnelling's share isn't settled. In our test, on structures that a learned potential relaxed and with its forces, practically pure MgO, Si and AlN in cells of 16 to 64 atoms got 11 to 25% less conductivity than in their own cells, and up to 22% of it counted as tunnelling, against under 1%.", "An element's sites are numbered in the order in which the structure lists them.", "Wavevectors q are in the reciprocal axes of the conventional cell.", "The remaining notes are on the crystal's structure and ground state.", "In our tests on oxides, the gap in r²SCAN with a U missed measured ones by 0.5 eV on average, and was about as often too wide as too narrow.", "r²SCAN+U can choose the wrong magnetic order, or give one to a crystal that really has none.", "With a U, an order of the d orbitals can distort a crystal far more than it really does."], "caution": "Some of these results are doubtful; see the notes after them.", "structure": {"cell": {"a": 8.897, "b": 5.155, "c": 16.529, "beta": 122.29}, "sites": [["Sc", "4g", 0.1063, 0.2486, 0.3553], ["Sc", "4g", 0.3924, 0.2433, 0.6449], ["V", "4g", 0.0667, 0.2545, 0.9857], ["V", "4g", 0.2337, 0.2461, 0.8147], ["V", "4g", 0.2696, 0.2568, 0.1856], ["V", "4g", 0.4326, 0.2577, 0.0156], ["O", "2e", 0, 0.9419, 0.25], ["O", "2f", 0.5, 0.435, 0.25], ["O", "4g", 0.022, 0.1009, 0.0824], ["O", "4g", 0.154, 0.407, 0.2496], ["O", "4g", 0.1589, 0.4402, 0.5832], ["O", "4g", 0.1862, 0.3856, 0.9193], ["O", "4g", 0.3137, 0.1106, 0.0835], ["O", "4g", 0.3431, 0.0496, 0.4197], ["O", "4g", 0.3452, 0.0936, 0.7521], ["O", "4g", 0.4835, 0.4138, 0.9164]], "relaxed_in": "r²SCAN+U (U = 1 eV on V)", "starting_structure": "a calculated one from the Alexandria database"}, "values": {"conductivity_W_per_m_K": null}, "ground_state": {"method": "r²SCAN+U", "program": "dft", "energy_above_hull_meV_per_atom": 36, "magnetic_order": "antiferromagnetic"}, "notes_on_the_results": {"notes": ["The conductivity isn't settled, since the fitted force constants miss the cubic forces by 37.0%, where the limit is 25%. That is a failure of the fit, which in a magnet or a metal can come of the electrons changing their state as the atoms move.", "The solution itself came to 4.31 W/(m K), as a mean over directions. That and the figures below may be far off, and count as no values. The force constants were fitted to the forces in 36 randomly displaced supercells, with Born charges found by perturbation theory with PBEsol+U, on the crystal as relaxed in that, with a U of 2.4 eV on V.", "By direction, the solution came to 4.43 W/(m K) along a, 4.50 along b and 4.14 along c, and its principal values are 4.00, 4.43 and 4.50. The lowest lies 3° from the normal to a and b.", "The heat capacity is 3.60 MJ/(m³ K). In displacements as large as classical thermal motion's, the cubic forces are 23% of the harmonic ones. The strongest bonds set that figure, which says little of a loosely held atom. Over all the modes, most of which carry little heat, the phonons' widths are on average 3.6% of their frequencies. Four-phonon collisions make 7% of the scattering of those that carry the heat.", "Half of the heat is carried by phonons below 93 cm⁻¹, and nine tenths below 223, in a spectrum that reaches 681. Half is carried by free paths of over 15 nm, in modes that hold 0.66% of the heat capacity. Half is carried by phonons that are faster than 4.0 km/s, and half by those that live longer than 2.9 ps. These medians follow whichever modes still carry the heat, so more scattering can raise them.", "By frequency, 58% of the heat is carried below 100 cm⁻¹, and from there, in steps of 50 cm⁻¹, the shares are 26, 5, 5 and 3%, with 4% above 300. By branch, counted from the lowest at each wavevector, the first 6 carry 17, 25, 10, 8, 6 and 5%, and the other 174 together 29%.", "These are the 8 modes with the largest shares of the heat on this mesh of 63 wavevectors, each with its number of equivalent wavevectors, its frequency, speed and lifetime, and their joint share: branch 2 at q = (0, 1/7, 1/3), ×4, 52 cm⁻¹, 4.2 km/s, 14 ps, 5.3%; branch 3 at q = (0, 1/7, 0), ×2, 77 cm⁻¹, 8.2 km/s, 6.3 ps, 5.1%; branch 5 at q = (0, 1/7, 1/3), ×4, 97 cm⁻¹, 7.4 km/s, 2.9 ps, 3.3%; branch 2 at q = (1/3, 0, −2/3), ×2, 64 cm⁻¹, 4.2 km/s, 12 ps, 2.8%; branch 2 at q = (1/3, 1/7, −1/3), ×4, 66 cm⁻¹, 4.1 km/s, 6.0 ps, 2.6%; branch 1 at q = (1/3, 0, −1/3), ×2, 51 cm⁻¹, 4.1 km/s, 7.6 ps, 2.3%; branch 10 at q = (1/3, 1/7, −1/3), ×4, 130 cm⁻¹, 6.2 km/s, 2.3 ps, 2.3%; branch 1 at q = (0, 1/7, 1/3), ×4, 51 cm⁻¹, 4.1 km/s, 6.3 ps, 2.2%. The modes nearest Γ also stand for the longer waves that the mesh misses, so their shares, and those of the lowest frequencies, depend on the mesh.", "It would be 5% higher without four-phonon scattering, the same with one isotope of each element, and the same by relaxation times, which treat every collision as resisting the flow. Tunnelling between modes gives 33% of it, or 1.4 W/(m K), which is left out of the shares of the heat above. Our own correction for the longest sound waves, which phono3py's mesh samples poorly, gives 12% of the conductivity. In grains of 100 nm, whose walls scatter every phonon, it is 3.78 W/(m K), or 88% as much. That includes 1.4 W/(m K) of tunnelling, which was calculated again with the walls' scattering added to the modes' widths. Of the heat in those grains, tunnelling aside, half is carried below 97 cm⁻¹ and nine tenths below 239, and the lowest three branches carry 46%. With tunnelling, the conductivity within such a grain is 3.95 W/(m K) along a, 3.88 along b and 3.62 along c. Tunnelling isn't calculated again for the mean values without four-phonon scattering and with one isotope of each element, but is held at 1.4 W/(m K).", "By the fitted force constants, the lowest optical mode at Γ is 90 cm⁻¹, moving the atoms mostly along b, with 49% of its kinetic energy on V (24% on V4 and 17% on V1), 27% on O and 23% on Sc (12% on Sc1 and 11% on Sc2); and the lowest mode of the waves that double the cell, at q = (0, 0, 1/2), is 47 cm⁻¹, moving the atoms mostly along b, with 48% of its kinetic energy on V (13% on V2 and 13% on V4), 32% on O and 21% on Sc (10% on Sc1 and 10% on Sc2). A mode can be low because its atoms are heavy, so these shares needn't show which atom is held most loosely.", "A separate calculation of its harmonic spectrum, by frozen waves, found no imaginary mode at its own wavevectors.", "The remaining notes are on the crystal's structure and ground state.", "The crystal's relaxation began in space group P-3c1 with 30 atoms in the primitive cell, and didn't keep that symmetry.", "Against the structure on which the magnetic orders were first compared, the lowest one's relaxation shifts atoms by up to 0.07 Å."]}, "run_times": {"this_property": ["Drawing of randomly displaced supercells: 45 s on 4 vCPUs (AMD EPYC).", "r²SCAN+U single point, 25 runs (spin-polarised): from 13 min (480 atoms, 1 k-point) to 85 min (600 atoms, 2 k-points) on 32 vCPUs, summing to 15 h.", "r²SCAN+U single point, 13 runs (spin-polarised): from 12 min (360 atoms, 2 k-points) to 26 min (480 atoms, 2 k-points) on 16 vCPUs (AMD EPYC), summing to 4.1 h.", "r²SCAN+U single point, out of memory, 2 runs (600 atoms, 2×2×2 k-mesh, spin-polarised): 11 to 15 s each on 32 vCPUs (Intel Xeon).", "PBEsol+U single point, 3 runs (120 atoms, spin-polarised): from 51 s (8 k-points) to 93 s (36 k-points) on 16 vCPUs (AMD EPYC), summing to 3.5 min.", "PBEsol+U search for the lowest filling of the orbitals (120 atoms, 4 k-points, spin-polarised, light settings): 15 min on 16 vCPUs (AMD EPYC).", "PBEsol+U relaxation (120 atoms, 8 k-points, spin-polarised, 8 steps): 3.7 min on 16 vCPUs (AMD EPYC).", "PBEsol+U single point with band energies, 2 runs (120 atoms, 36 k-points, spin-polarised): 2.5 min (bands at 17 k-points) and 5.3 min (bands at 57 k-points) on 16 vCPUs (AMD EPYC).", "PBEsol+U DFPT permittivity and Born charges with their ground state (120 atoms, 24 k-points, further k-points of its own for the field's response, spin-polarised): 60 min on 16 vCPUs (AMD EPYC).", "phono3py and FourPhonon, phonon Boltzmann transport with three-phonon scattering and randomly sampled four-phonon processes, after a fit of force constants to given forces (60 atoms, 63 three-phonon q-points): 32 min on 32 vCPUs (AMD EPYC).", "Together these used 588 vCPU-hours."]}}